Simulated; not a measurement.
{"formula": "GeIrSe", "space_group": "P2_1", "property": "refractive index and optical absorption", "method": {"name": "r²SCAN by independent particles, moved to HSE06's gap, without excitons, local fields, phonons or spin–orbit coupling", "program": "dft", "known_error": "In our tests on 54 crystals with direct gaps over 1.2 eV, it missed the refractive index measured below the gap by 3% on average, while Abbe numbers were about a quarter too high, and absorption near the edge was often only half the measured."}, "notes": ["If p, d or f levels of Ir form a band edge, spin–orbit coupling mixes them, which can brighten a weak or forbidden transition, though not one that parity forbids, and can shrink the spread between polarisations.", "The onsets share the error of HSE06's gap. In our tests on nine compounds of Pd, Pt or Ir without moments, none an oxide, fluoride or chloride, HSE06 missed the measured gap by 0.3 eV on average, either way.", "Coordinates of k are in the reciprocal axes of the conventional cell.", "The remaining notes are on the crystal's structure and ground state.", "With spin–orbit coupling a gap in r²SCAN is usually too narrow, so it needn't be nearer the real one than the gap without."], "caution": "Some of these results are doubtful; see the notes after them.", "values": {"refractive_index_at_long_wavelengths": 3.97, "electronic_permittivity": 15.7, "refractive_index_at_589_nm": 4.57, "refractive_index_at_589_nm_by_polarisation": {"at 30° from a": 4.38, "at 54° from c": 4.62, "along b": 4.7}, "birefringence_at_long_wavelengths": 0.156, "birefringence_at_589_nm": 0.315, "abbe_number": null, "onset_of_direct_absorption_at_1_per_μm_eV": 1.55, "onset_above_band_gap_eV": 0.2, "onset_of_direct_absorption_at_10_per_μm_eV": 1.75, "direct_absorption_at_589_nm_per_μm": 17, "efficiency_of_an_ideal_solar_cell_0.5_μm_thick_by_direct_absorption_percent": 26.5}, "structure": {"cell": {"a": 6.167, "b": 6.13, "c": 6.267, "beta": 113.92}, "sites": [["Ge", "2a", 0.1481, 0, 0.1285], ["Ge", "2a", 0.345, 0.494, 0.4279], ["Ir", "2a", 0.2708, 0.139, 0.5432], ["Ir", "2a", 0.2771, 0.64, 0.0442], ["Se", "2a", 0.1539, 0.7529, 0.6243], ["Se", "2a", 0.3368, 0.2591, 0.9382]], "relaxed_in": "r²SCAN", "starting_structure": "a calculated one from the Alexandria database"}, "ground_state": {"method": "r²SCAN", "program": "dft", "energy_above_hull_meV_per_atom": 43, "magnetic_order": "none"}, "notes_on_the_results": {"notes": ["Every transition is moved up by 0.46 eV, which makes the least direct gap 1.52 eV, as in HSE06. The band gap in HSE06 is 1.36 eV, and without phonons nothing is absorbed between the two.", "The transition across r²SCAN's least direct gap, at a point near k = (0.27, 0.42, −0.56), is weak: its Kane energy 2|p|²/m is 0.21 eV, as a mean over polarisations. The first transition at that point whose mean Kane energy is 1 eV or more lies 0.77 eV higher.", "Some polarisation reaches 1 per μm at 1.53 eV, and at 1.62 eV all of them do, a spread of 0.09 eV. The first polarisation lies along b and the last along c, 90° apart.", "Up to 9 eV, the mean ε₂, smoothed, has a peak of 21 at 4.3 eV.", "Light of 589 nm lies above the direct gap, so the index there is the real part of a complex one, which we haven't tested and which can change fast with the wavelength. The mean index doesn't rise from 656 nm to 486, where it is 4.80 and 4.64, so it has no Abbe number.", "Sunlight (AM1.5G) offers 34.4 mA/cm² above the band gap of 1.36 eV, of which a film 500 nm thick on a mirror, with no reflection at its front, absorbs 27.3 by direct transitions. With only the radiative loss of a perfect absorber with that gap, a film's efficiency would be 26.5%.", "Spin–orbit coupling, which is left out, narrows the least direct gap by 0.26 eV, and may move the onsets by as much.", "The remaining notes are on the crystal's structure and ground state.", "The crystal lies 43 meV per atom above another structure of this formula, one built by analogy with a form of IrGeAs, in space group P2_1/c.", "At its size, the gap in r²SCAN is typically 20 to 40% too narrow, by our tests, and can be under half the real one."]}, "run_times": {"this_property": ["HSE06 single point with band energies (12 atoms, 72 k-points, bands at 10 k-points): 81 s on 16 vCPUs (AMD EPYC).", "r²SCAN single point with independent-particle optics, 2 runs (12 atoms, 72 k-points): 52 s (1 k-point for the optics, 37 empty bands) and 12 min (64 empty bands) on 4 vCPUs (AMD EPYC).", "Together these used 73 vCPU-minutes."]}}